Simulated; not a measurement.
{"formula": "TlBaO2Br", "space_group": "Cmcm", "property": "effective masses", "method": {"name": "r²SCAN without spin–orbit coupling or phonons, as the bare bands' conductivity masses, averaged over each edge's carriers at 300 K", "program": "The DFT code and BoltzTraP2 26.3.1", "known_error": "In our tests against HSE06 with spin–orbit coupling, r²SCAN's mean masses were 8% off for the electrons of 12 semiconductors and 13% off for the holes of nine, which were mostly too light."}, "notes": ["A carrier's mass is the harmonic mean over directions.", "The distance to the next band is the least at one k-point, among the states within 0.1 eV of the edge.", "Spin–orbit coupling on its heavy atoms can change the masses markedly.", "Coordinates of k are in the reciprocal axes of the conventional cell.", "The remaining notes are on the crystal's structure and ground state.", "The gap in r²SCAN is typically 20 to 30% too narrow, by our tests."], "structure": {"cell": {"a": 4.457, "b": 12.402, "c": 8.019}, "sites": [["Tl", "4a", 0, 0, 0], ["Ba", "4c", 0, 0.279, 0.25], ["Br", "4c", 0, 0.5591, 0.25], ["O", "8f", 0, 0.1561, 0.5507]], "relaxed_in": "r²SCAN", "starting_structure": "a calculated one from the Alexandria database"}, "values": {"electron_mass_mₑ": 0.58, "electron_masses_by_direction_mₑ": {"along a": 0.56, "along b": 0.57, "along c": 0.6}, "electron_density_of_states_mass_mₑ": 0.55, "effective_density_of_conduction_states_at_300_K_per_cm3": 1e+19, "conduction_bottom_at": "Γ", "distance_to_the_next_conduction_band_eV": 0.89, "hole_mass_mₑ": 2.7, "hole_masses_by_direction_mₑ": {"along b": 2.1, "along c": 2.2, "along a": 5.9}, "hole_density_of_states_mass_mₑ": 2.6, "effective_density_of_valence_states_at_300_K_per_cm3": 1.1e+20, "valence_top_at": "zone-boundary point k = (0, 1, 0)", "distance_to_the_next_valence_band_eV": 0.22}, "ground_state": {"method": "r²SCAN", "program": "dft", "energy_above_hull_meV_per_atom": 80, "magnetic_order": "none"}, "notes_on_the_results": {"notes": ["The remaining notes are on the crystal's structure and ground state.", "The crystal lies 80 meV per atom above another structure of this formula, one from our own calculations in space group C2/m."]}, "run_times": {"this_property": ["r²SCAN single point with band energies (10 atoms, 48 k-points, bands at 56 k-points): 18 s on 4 vCPUs (Intel Xeon).", "r²SCAN single point with band energies, 4 runs (10 atoms, 48 k-points): from 11 s (bands at 175 k-points) to 16 s (bands at 320 k-points) on 16 vCPUs, summing to 55 s.", "BoltzTraP2, band interpolation and Boltzmann transport (10 atoms, 5 bands, 445 irreducible k-points): 8 s on 4 vCPUs (AMD EPYC).", "Together these used 16 vCPU-minutes."]}}